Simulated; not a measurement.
{"formula": "SrHf(PO4)2", "space_group": "C2/c", "property": "large polarons", "method": {"name": "r²SCAN, by Fröhlich's model and Feynman's solution of it, from the band masses, the Born charges and the vibrations at Γ", "program": "dft", "known_error": "In our tests on six simple semiconductors and halides, the electrons' coupling lay within 20% of the value that follows from measurements in five (listed by Devreese, arXiv:cond-mat/0004497) and was half of it in CuCl (whose measured phonon we took from memory), and holes, edges of d or f bands and compounds of Pb, Bi or Po weren't tested."}, "notes": ["Spin–orbit coupling is left out. Where an edge is made of the levels of Hf, other than s levels, it can change that carrier's mass severalfold, and the other values change with the mass.", "Masses are in electron masses, at the polar phonons' energy from each band edge, and α is the Fröhlich coupling. The model leaves out short-range forces, which can trap a carrier whatever its α.", "Here k is in the reciprocal vectors of the cell that is given.", "The remaining notes are on the crystal's structure and ground state.", "The gap in r²SCAN is typically 20 to 30% too narrow, by our tests."], "caution": "The crystal's structure or ground state is in some doubt; see the notes after the results.", "structure": {"cell": {"a": 16.957, "b": 5.293, "c": 8.345, "beta": 117.28}, "sites": [["Sr", "4e", 0, 0.6737, 0.25], ["Hf", "4c", 0.25, 0.25, 0], ["P", "8f", 0.1373, 0.2358, 0.2508], ["O", "8f", 0.0463, 0.2835, 0.0981], ["O", "8f", 0.1403, 0.0198, 0.8451], ["O", "8f", 0.1602, 0.4532, 0.3913], ["O", "8f", 0.2116, 0.2273, 0.1951]], "relaxed_in": "r²SCAN", "starting_structure": "a guess, made by putting other elements into another crystal's structure, and relaxing or resizing it with learned potentials"}, "values": {"electron_frohlich_coupling": null, "electron_polaron_binding_meV": null, "electron_polaron_mass_m_e": null, "hole_frohlich_coupling": 10.2, "hole_polaron_binding_meV": null, "hole_polaron_mass_m_e": null, "mean_longitudinal_polar_phonon_meV": 60}, "ground_state": {"method": "r²SCAN", "program": "dft", "energy_above_hull_meV_per_atom": 4, "magnetic_order": "none"}, "notes_on_the_results": {"notes": ["ε∞ is 2.83 and ε₀ is 9.07, and 1/ε∞ − 1/ε₀, as a mean over directions, is 0.243. The longitudinal polar modes that screen most lie between 24 and 146 meV. One mean stands for them only roughly.", "Electrons, at the zone-boundary point k = (1, 0, 0): the conductivity mass is 3.6, and α uses ⟨√m⟩² = 3.6. Summed over the polar modes, α is 7.37, and with a mean phonon of 60 meV the length √(ħ/2mω) is 4.2 Å. The polaron is bound by 517 meV, and its mass is 95. With the band's anisotropy, the coupling adds to the polaron's mass, to first order, as α = 9.03 would in a round band. By direction and band, the masses run from about 1.6 to 13 or more, so one mass stands for them only roughly. The polaron's binding and mass are unsure, since so strongly coupled a carrier may well trap itself and hop, which a large polaron's model doesn't describe. None of these numbers for the electrons counts as a value, since in r²SCAN another valley, or a flat stretch of the band, lies within 0.05 eV of their edge, and the model leaves that out.", "Holes, at the zone-boundary point k = (1, 0, 0): the conductivity mass is 6.5, and α uses ⟨√m⟩² = 6.8. Summed over the polar modes, α is 10.15, and with a mean phonon of 60 meV the length √(ħ/2mω) is 3.1 Å. The polaron is bound by 827 meV, and its mass is 920. With the band's anisotropy, the coupling adds to the polaron's mass, to first order, as α = 11.34 would in a round band. By direction and band, the masses run from about 4.0 to 17 or more, so one mass stands for them only roughly. The polaron's binding and mass count as no value, since so strongly coupled a carrier may well trap itself and hop, which a large polaron's model doesn't describe. Many carriers would lie further from the edge than the band was followed, so the conductivity mass and the polaron's mass are rough.", "Each band within 0.12 eV of an edge is calculated out to 0.4 Å⁻¹ from it, and interpolated smoothly between the calculated directions. The conductivity mass is from the carriers' mean squared speed in those bands, by Boltzmann's weights. Their kT is set to two fifths of the phonons' energy, so that a parabolic band's current would be carried at that energy.", "For the coupling and the range of masses, a band is taken as a parabola in each direction, which understates α and the polaron's mass where it flattens further out. Where it doesn't reach the phonons' energy, the parabola is fitted where it comes nearest to that, and is rough. In the coupling, a split-off band counts by its Boltzmann factor at 300 K, or is left out if it's over 0.04 eV away and flat in some direction. A polaron's mass is the conductivity mass times the factor that Feynman's whole solution gives for the ellipsoid that best fits its band.", "The remaining notes are on the crystal's structure and ground state.", "Learned potentials relaxed some other structures of this formula and put them higher, and DFT didn't calculate them, so one may still be lower."]}, "run_times": {"this_property": ["r²SCAN DFPT Γ-point phonons, permittivity and Born charges with their ground state (24 atoms, 36 k-points, further k-points of its own for the field's response): 80 s on 16 vCPUs (Intel Xeon).", "r²SCAN single point with band energies (24 atoms, 36 k-points, bands at 105 k-points): 23 s on 16 vCPUs (Intel Xeon).", "Together these used 27 vCPU-minutes."]}}